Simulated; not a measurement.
{"material": "amorphous Sn₀.₈Ga₀.₂O₁.₉ on GaN", "family": "amorphous insulators on GaN and silicon carbide", "design": {"channel": "GaN", "host": "Sn", "guest": "Ga", "share": 0.2, "nitrogen": 0}, "what": "one cell of amorphous Sn₀.₈Ga₀.₂O₁.₉", "formula": "Ga8Sn32O76", "method": "Quenched from the melt with the learned potential PET-MAD, which also gave the vibrations, and relaxed with its cell in r²SCAN (our DFT code). The gap with vibrations is from one snapshot, so its difference from the gap at rest is noisy. A gap is at Γ. It passes over one filled level for every 20 anions, and up to as many empty ones that are spread over fewer than ten atoms. The optical permittivity is from r²SCAN in VASP.", "check_against_measurements": {"summary": "Barriers for holes were compared with 18 photoemission values from three groups, mostly of simple oxides on GaN. A change of insulator within one group's values was 0.63 eV off, against 1.03 eV for predicting no change, but among the metal oxides alone it was hardly better than predicting no change. Barriers for electrons failed the same check (1.6 eV off, no better than no change), and oxynitrides, the interface's own dipole and the other properties are unchecked.", "properties": {"barrier for holes": {"bar": "missed, with an error in a change of 0.63 eV, where 0.5 was allowed and predicting no change gives 1.03", "least_change_taken_as_resolved": "0.65 eV"}}, "failed": {"barrier for electrons": "an error in a change of 1.63 eV, against a bar of 0.50 and 1.60 for predicting no change"}}, "caveats": ["The hybrid's gaps of these glasses can miss those of real films by about 2 eV either way. Silica's is 9.9 eV against a measured 8.9 (Afanas'ev and Stesmans, 2000), and MgO's barriers on GaN are 2.3 eV for holes and 0.1 for electrons, against a measured 1.2 and 2.8 (Supardan and colleagues, 2019)."], "caution": "Some of these results are doubtful; see the notes after them.", "quench_ps": 14.4, "partly_crystallised": false, "density_g_cm3": 5.905, "optical_permittivity_zz": 4.076, "gap_ev": {"r2scan": 1.338, "hse06": 2.378, "dielectric_dependent_pbe0": 3.066, "dielectric_dependent_pbe0_with_vibrations": 2.927}, "cations": {"Ga": {"anions_around": 4.875, "median_bond_angstrom": 1.898}, "Sn": {"anions_around": 5.75, "median_bond_angstrom": 2.067}}, "largest_force_left_ev_angstrom": 0.014, "structure_from_learned_potential": {"lattice_angstrom": [[11.628, 0.0, 0.0], [0.0, 11.628, 0.0], [0.0, 0.0, 11.628]], "sites_fractional": [["O", 0.5024, 0.5827, 0.6941], ["Sn", 0.4467, 0.3252, 0.8295], ["O", 0.4764, 0.1903, 0.4605], ["Sn", 0.191, 0.4475, 0.7087], ["Sn", 0.6826, 0.7091, 0.2866], ["O", 0.7156, 0.553, 0.6355], ["O", 0.1221, 0.4586, 0.2043], ["Sn", 0.2699, 0.111, 0.9853], ["Ga", 0.8373, 0.6497, 0.0365], ["O", 0.6865, 0.0978, 0.5052], ["O", 0.6192, 0.4145, 0.8161], ["O", 0.7275, 0.7363, 0.7649], ["O", 0.3915, 0.1701, 0.1079], ["O", 0.6722, 0.8752, 0.213], ["Sn", 0.2342, 0.7841, 0.6139], ["O", 0.533, 0.7858, 0.346], ["O", 0.798, 0.7634, 0.413], ["Sn", 0.0494, 0.9487, 0.101], ["O", 0.6297, 0.0686, 0.0488], ["O", 0.8477, 0.2346, 0.7909], ["O", 0.2125, 0.5456, 0.4366], ["Sn", 0.5724, 0.5612, 0.5356], ["O", 0.109, 0.8251, 0.7356], ["Sn", 0.4773, 0.5336, 0.0987], ["O", 0.3359, 0.7954, 0.4709], ["O", 0.5186, 0.0406, 0.2967], ["Sn", 0.5991, 0.763, 0.9998], ["Ga", 0.8567, 0.3313, 0.4104], ["O", 0.703, 0.6119, 0.9621], ["Sn", 0.311, 0.798, 0.0732], ["O", 0.765, 0.8182, 0.0162], ["Ga", 0.4944, 0.8344, 0.4902], ["Sn", 0.7687, 0.9812, 0.1173], ["O", 0.2489, 0.6171, 0.6685], ["O", 0.2565, 0.3423, 0.5985], ["Sn", 0.0066, 0.1842, 0.836], ["O", 0.3356, 0.877, 0.2335], ["O", 0.1736, 0.0613, 0.1186], ["O", 0.4741, 0.0573, 0.778], ["O", 0.4775, 0.8546, 0.0776], ["Sn", 0.0243, 0.9364, 0.6154], ["O", 0.1093, 0.5627, 0.8523], ["Sn", 0.9564, 0.8274, 0.3485], ["O", 0.7408, 0.2908, 0.0254], ["Sn", 0.5618, 0.2634, 0.0762], ["O", 0.0939, 0.7568, 0.5097], ["Sn", 0.8449, 0.8471, 0.8549], ["Sn", 0.0542, 0.5919, 0.4788], ["O", 0.5844, 0.6661, 0.1457], ["O", 0.1884, 0.9485, 0.5564], ["O", 0.8724, 0.8702, 0.6809], ["O", 0.3158, 0.2279, 0.8743], ["Sn", 0.0022, 0.4486, 0.92], ["Sn", 0.9608, 0.5162, 0.2355], ["O", 0.2677, 0.0789, 0.3716], ["O", 0.7884, 0.0034, 0.8893], ["O", 0.5339, 0.2548, 0.2515], ["O", 0.9417, 0.5258, 0.0601], ["O", 0.1007, 0.8974, 0.2848], ["Sn", 0.2415, 0.9163, 0.3776], ["O", 0.933, 0.4766, 0.4081], ["O", 0.8514, 0.462, 0.8258], ["O", 0.9116, 0.6388, 0.5914], ["O", 0.9971, 0.8954, 0.934], ["O", 0.907, 0.8879, 0.1896], ["O", 0.4888, 0.4323, 0.4687], ["O", 0.6808, 0.1183, 0.7117], ["O", 0.4752, 0.2726, 0.6653], ["O", 0.5003, 0.6389, 0.9125], ["Sn", 0.2587, 0.4585, 0.302], ["Sn", 0.8226, 0.1654, 0.6096], ["Sn", 0.872, 0.2346, 0.1209], ["O", 0.8121, 0.3435, 0.5831], ["O", 0.4214, 0.4785, 0.2543], ["O", 0.3194, 0.9466, 0.9454], ["O", 0.972, 0.0905, 0.6825], ["O", 0.9354, 0.9405, 0.4721], ["O", 0.2692, 0.7264, 0.9065], ["Ga", 0.415, 0.9172, 0.8198], ["Sn", 0.5352, 0.1128, 0.6117], ["Sn", 0.6261, 0.0528, 0.8711], ["Sn", 0.646, 0.1572, 0.3518], ["O", 0.4815, 0.9606, 0.57], ["O", 0.0785, 0.3426, 0.7992], ["O", 0.3381, 0.6318, 0.1063], ["O", 0.5788, 0.2236, 0.9005], ["O", 0.4583, 0.3887, 0.9993], ["O", 0.1367, 0.7962, 0.068], ["O", 0.6422, 0.5622, 0.3747], ["O", 0.9804, 0.2889, 0.9902], ["O", 0.9168, 0.0757, 0.0718], ["O", 0.611, 0.4295, 0.1537], ["O", 0.8993, 0.1883, 0.456], ["Sn", 0.7781, 0.7486, 0.5925], ["Ga", 0.5039, 0.8966, 0.2314], ["Ga", 0.7378, 0.3219, 0.867], ["Sn", 0.3831, 0.1622, 0.2874], ["O", 0.126, 0.0853, 0.8863], ["O", 0.0155, 0.6641, 0.3195], ["O", 0.6053, 0.7344, 0.5537], ["O", 0.8205, 0.6375, 0.1975], ["O", 0.3091, 0.3057, 0.3614], ["O", 0.9006, 0.3469, 0.2417], ["O", 0.0475, 0.4757, 0.6135], ["Sn", 0.0958, 0.746, 0.8959], ["Ga", 0.575, 0.4181, 0.3135], ["O", 0.3343, 0.4625, 0.8123], ["O", 0.6982, 0.3239, 0.375], ["Ga", 0.3874, 0.3153, 0.5205], ["Sn", 0.6461, 0.5831, 0.8017], ["Sn", 0.3674, 0.635, 0.7968], ["Sn", 0.878, 0.4795, 0.654], ["O", 0.7657, 0.1273, 0.2271], ["O", 0.9256, 0.6935, 0.9035], ["O", 0.3764, 0.8001, 0.72], ["O", 0.5675, 0.8795, 0.871]]}, "structure_after_r2scan": {"lattice_angstrom": [[11.683, 0.097, 0.073], [0.097, 11.649, -0.106], [0.073, -0.106, 11.516]], "sites_fractional": [["O", 0.5068, 0.5813, 0.6936], ["Sn", 0.445, 0.3248, 0.8315], ["O", 0.4786, 0.1913, 0.4601], ["Sn", 0.1918, 0.4514, 0.7111], ["Sn", 0.6823, 0.7119, 0.2859], ["O", 0.7175, 0.549, 0.6312], ["O", 0.1212, 0.4581, 0.2084], ["Sn", 0.2678, 0.1118, 0.985], ["Ga", 0.8376, 0.6478, 0.0367], ["O", 0.6869, 0.0999, 0.5016], ["O", 0.6205, 0.4127, 0.8148], ["O", 0.7302, 0.7324, 0.7666], ["O", 0.3855, 0.1722, 0.1081], ["O", 0.6718, 0.8787, 0.2101], ["Sn", 0.2361, 0.7827, 0.6141], ["O", 0.5339, 0.79, 0.3459], ["O", 0.7954, 0.7663, 0.4139], ["Sn", 0.0484, 0.9506, 0.1029], ["O", 0.6205, 0.0737, 0.0509], ["O", 0.8465, 0.2293, 0.7891], ["O", 0.21, 0.5512, 0.4373], ["Sn", 0.5758, 0.5628, 0.5343], ["O", 0.1117, 0.824, 0.7389], ["Sn", 0.4784, 0.535, 0.0999], ["O", 0.3353, 0.7945, 0.4694], ["O", 0.5162, 0.0441, 0.2928], ["Sn", 0.6007, 0.7605, 0.999], ["Ga", 0.8553, 0.329, 0.4087], ["O", 0.7061, 0.6065, 0.9619], ["Sn", 0.3115, 0.8, 0.0735], ["O", 0.7663, 0.8098, 0.0179], ["Ga", 0.491, 0.8331, 0.4931], ["Sn", 0.7664, 0.984, 0.1118], ["O", 0.2525, 0.6176, 0.6688], ["O", 0.2613, 0.3449, 0.6006], ["Sn", 0.0084, 0.185, 0.8317], ["O", 0.3351, 0.8793, 0.2349], ["O", 0.1716, 0.0613, 0.1189], ["O", 0.4744, 0.0554, 0.7779], ["O", 0.4774, 0.854, 0.0766], ["Sn", 0.0244, 0.9286, 0.6164], ["O", 0.1122, 0.5589, 0.8537], ["Sn", 0.9524, 0.8302, 0.3465], ["O", 0.7399, 0.2888, 0.0243], ["Sn", 0.562, 0.2613, 0.0759], ["O", 0.0908, 0.7588, 0.5169], ["Sn", 0.847, 0.8428, 0.8589], ["Sn", 0.0511, 0.5953, 0.4806], ["O", 0.585, 0.6665, 0.1458], ["O", 0.1874, 0.9482, 0.5581], ["O", 0.8713, 0.8703, 0.6853], ["O", 0.3146, 0.229, 0.8757], ["Sn", 0.0003, 0.4476, 0.9161], ["Sn", 0.9591, 0.5161, 0.2376], ["O", 0.2659, 0.0828, 0.3738], ["O", 0.7824, 0.9968, 0.9087], ["O", 0.5298, 0.2583, 0.251], ["O", 0.9451, 0.5261, 0.0604], ["O", 0.0983, 0.8998, 0.2889], ["Sn", 0.2397, 0.9208, 0.3798], ["O", 0.9302, 0.4766, 0.4121], ["O", 0.8534, 0.4627, 0.8209], ["O", 0.9096, 0.6402, 0.5932], ["O", 0.9971, 0.8944, 0.9354], ["O", 0.9053, 0.8894, 0.1882], ["O", 0.4918, 0.4336, 0.4696], ["O", 0.6859, 0.1012, 0.7103], ["O", 0.4794, 0.2713, 0.6666], ["O", 0.5036, 0.6377, 0.9121], ["Sn", 0.2585, 0.46, 0.3031], ["Sn", 0.8258, 0.1597, 0.6045], ["Sn", 0.8705, 0.2356, 0.1194], ["O", 0.8152, 0.3385, 0.5829], ["O", 0.4196, 0.4843, 0.2566], ["O", 0.3205, 0.947, 0.9454], ["O", 0.9742, 0.0872, 0.6793], ["O", 0.9302, 0.9395, 0.4768], ["O", 0.2708, 0.7267, 0.9054], ["Ga", 0.4173, 0.916, 0.819], ["Sn", 0.5381, 0.1116, 0.612], ["Sn", 0.6235, 0.0505, 0.8719], ["Sn", 0.6404, 0.1606, 0.3506], ["O", 0.4742, 0.9675, 0.561], ["O", 0.0788, 0.3405, 0.7941], ["O", 0.3399, 0.6349, 0.1053], ["O", 0.5809, 0.2233, 0.896], ["O", 0.4576, 0.3874, 0.0018], ["O", 0.1377, 0.7974, 0.0696], ["O", 0.6415, 0.565, 0.3724], ["O", 0.978, 0.2895, 0.9875], ["O", 0.9185, 0.0768, 0.0741], ["O", 0.6108, 0.43, 0.1528], ["O", 0.9012, 0.1847, 0.4493], ["Sn", 0.777, 0.7506, 0.5936], ["Ga", 0.5036, 0.8988, 0.231], ["Ga", 0.7343, 0.3162, 0.865], ["Sn", 0.3805, 0.1634, 0.287], ["O", 0.1266, 0.0861, 0.8846], ["O", 0.0124, 0.6655, 0.3214], ["O", 0.605, 0.737, 0.5565], ["O", 0.8207, 0.6371, 0.1992], ["O", 0.3098, 0.3089, 0.3625], ["O", 0.8995, 0.3486, 0.2409], ["O", 0.0502, 0.479, 0.614], ["Sn", 0.098, 0.7443, 0.8973], ["Ga", 0.5742, 0.4197, 0.3129], ["O", 0.337, 0.4641, 0.8121], ["O", 0.6971, 0.3249, 0.3744], ["Ga", 0.3924, 0.3182, 0.5221], ["Sn", 0.6507, 0.5785, 0.801], ["Sn", 0.3719, 0.6347, 0.7955], ["Sn", 0.8801, 0.4775, 0.6483], ["O", 0.7608, 0.1308, 0.2233], ["O", 0.9305, 0.6906, 0.9035], ["O", 0.3801, 0.7995, 0.7167], ["O", 0.5688, 0.8777, 0.8703]]}, "notes_on_the_results": {"known_limit": "Against 12 measured cases on GaN and SiC, ten of this method's conduction edges were within about 0.8 eV, as often high as low. MgO's was about 3 eV too low, and that of an oxide of Al and Ti 1.5 eV too high. So a change in the barrier for electrons between insulators was no better than predicting none. "}, "run_times": ["r²SCAN and HSE06 on the channel's crystal in our DFT code (4 atoms): 11 s on 16 vCPUs (Intel Xeon).", "melt, quench and vibrations of the glass with PET-MAD, 6 runs (116 atoms): 1,945 to 2,359 s each on 4 vCPUs (AMD EPYC, Intel Xeon).", "r²SCAN relaxation of the glass in our DFT code, 6 runs (116 atoms): 123 to 520 s each on 16 vCPUs (AMD EPYC, Intel Xeon).", "levels of the glass in our DFT code, once with HSE06 and twice with dielectric-dependent PBE0, 6 runs (116 atoms): 634 to 884 s each on 16 vCPUs (Intel Xeon).", "melt and quench of the insulator on the channel with PET-MAD, 10 runs (293 atoms): 682 to 1,850 s each on 16 vCPUs (AMD EPYC, Intel Xeon).", "r²SCAN relaxation of the stack in our DFT code, 10 runs (383 atoms): 362 to 618 s each on 16 vCPUs (AMD EPYC, Intel Xeon)."]}